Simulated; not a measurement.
{"formula": "ScIrAl5", "space_group": "P4/mmm", "property": "relaxed structure and formation energy", "method": {"name": "r²SCAN", "program": "dft", "known_error": "On alloys and other crystals with few anions or none in our tests, it missed measured formation enthalpies by 0.05 eV per atom and volumes by 1.5% on average. Its competing phases and elements may have used any of our builds. Put on one zero, their energies agreed within 0.13 meV per atom in nine of ten, but about one magnetic run in fifty ended in another state."}, "notes": ["A learned potential took the relaxation's first steps, and DFT finished it. No distortion of lower symmetry was looked for, except any that an order of spins or orbitals brings, so the crystal may be unstable against one.", "The values with spin–orbit coupling rest on a further run, with no atom moved. All the others leave it out.", "The hull is built from a list of measured and predicted phases of these elements, in the same method. Most of those were relaxed by a learned potential and then loosely by DFT, which in a few left the potential's cell as it was.", "In our tests the cohesive energies of 22 transition metals missed by 0.4 eV per atom on average, and a compound carries its elements' errors in proportion.", "The states at the Fermi level are averaged over about 0.1 eV.", "A label such as Al1 counts that element's sites, in the structure's order.", "The formation energy is relative to hcp Sc (ferromagnetic in r²SCAN, unlike the real metal; the moments lower that metal by about 40 meV per Sc atom), fcc Ir and fcc Al.", "Our list of phases has no other structure of this formula, so none was compared."], "structure": {"cell": {"a": 4.214, "c": 6.706}, "sites": [["Sc", "1a", 0, 0, 0], ["Ir", "1b", 0, 0, 0.5], ["Al", "1c", 0.5, 0.5, 0], ["Al", "4i", 0, 0.5, 0.2978]], "relaxed_in": "r²SCAN", "before_relaxation": {"source": "a calculated one from the Open Quantum Materials Database", "space_group": "P4/mmm", "cell": {"a": 4.234, "c": 6.75}, "sites": [["Sc", "1a", 0, 0, 0], ["Ir", "1b", 0, 0, 0.5], ["Al", "1c", 0.5, 0.5, 0], ["Al", "4i", 0, 0.5, 0.2966]]}}, "values": {"formation_energy_eV_per_atom": -0.688, "energy_above_hull_meV_per_atom": 7, "cohesive_energy_eV_per_atom": 4.85, "band_gap_eV": 0.0, "states_at_fermi_level_per_eV_per_atom": 0.27, "unenhanced_sommerfeld_coefficient_mJ_per_K2_per_mol_of_atoms": 0.64, "density_g_per_cm3": 5.19, "volume_Å3_per_atom": 17.01, "magnetic_order": "none", "formation_energy_with_spin_orbit_eV_per_atom": -0.683, "band_gap_with_spin_orbit_eV": 0.0, "states_at_fermi_level_with_spin_orbit_per_eV_per_atom": 0.27, "dimensions_of_bonding": 3, "is_polar": false, "nearest_neighbours_Å": {"Ir–Al": 2.51, "Al–Al": 2.71, "Sc–Al": 2.9}, "neighbours": {"Sc": "12 Al (8 at 2.90 and 4 at 2.98 Å) and 2 Ir at 3.35 Å", "Ir": "8 Al at 2.51 Å and 2 Sc at 3.35 Å", "Al1": "8 Al at 2.90 Å and 4 Sc at 2.98 Å [cuboctahedron]", "Al2": "2 Ir at 2.51 Å, 7 Al (1 at 2.71, 2 at 2.90 and 4 at 2.98 Å) and 2 Sc at 2.90 Å"}, "lowest_mixture_of_other_formulas": [{"formula": "Sc2Ir3Al9", "space_group": "Cmcm", "share_of_atoms": 0.476, "formation_energy_eV_per_atom": -0.897, "structure_is_by_analogy": true}, {"formula": "ScAl3", "space_group": "Pm-3m", "share_of_atoms": 0.299, "formation_energy_eV_per_atom": -0.481, "structure_is_from": "the Materials Project"}, {"formula": "Ir2Al9", "space_group": "P2_1/c", "share_of_atoms": 0.225, "formation_energy_eV_per_atom": -0.549, "structure_is_from": "the Materials Project"}], "energy_above_that_mixture_meV_per_atom": 7}, "notes_on_the_results": {"notes": ["The relaxed crystal is itself among the listed phases, one from OQMD.", "No lower state came from starting with parallel or opposed spins."]}, "run_times": {"relaxation_and_ground_state": ["The learned potential PET-MAD, first guess at the structure, which DFT may not use (7 atoms): 12 s on 4 vCPUs (AMD EPYC).", "r²SCAN single point, 8 runs: from 5 s (7 atoms, 294 k-points, spin-polarised, light settings) to 32 s (14 atoms, 144 k-points, spin-polarised, light settings) on 4 vCPUs, summing to 1.7 min.", "r²SCAN single point, 2 runs (14 atoms, 144 k-points, spin-polarised, light settings): 4 to 5 s each on 16 vCPUs (AMD EPYC).", "r²SCAN relaxation (7 atoms, 384 k-points, 4 steps): 7 s on 4 vCPUs (AMD EPYC 9R45).", "r²SCAN single point with band energies (7 atoms, 384 k-points, bands at 186 k-points): 9 s on 4 vCPUs (Intel Xeon 6975P-C).", "r²SCAN single point with density of states (7 atoms, 245 k-points, 1,960-point k-mesh for the density of states): 8 s on 4 vCPUs (Intel Xeon Platinum 8259CL).", "r²SCAN+SOC single point with density of states (7 atoms, 245 k-points, 1,960-point k-mesh for the density of states): 14 s on 16 vCPUs (AMD EPYC).", "Together these used 15 vCPU-minutes."]}}